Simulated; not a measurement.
{"formula": "Y2Co2Zn", "space_group": "C2/c", "property": "plasma frequency and Fermi velocity", "method": {"name": "r²SCAN", "program": "The DFT code and BoltzTraP2 26.3.1", "known_error": "In our tests on 28 metals, its plasma frequencies missed the measured ones by 13% in the median and were mostly too high, most of all in the magnets Fe and FeSn, at 1.7 and 2.6 times the measured."}, "notes": ["BoltzTraP2 interpolated the bands from 4322 irreducible k-points. The sums over the Fermi surface are at 300 K, without spin–orbit coupling. The plasma frequency is Drude's, unscreened. All electrons are taken to have one mean free path λ, which isn't calculated. Correlations that make electrons heavier are left out.", "These are the figures of the magnetic order that is given, and can change much with that order.", "The remaining notes are on the crystal's structure and ground state.", "r²SCAN puts the magnetic metals Cr, Fe and Co too low in energy beside many of their compounds, so one that has been made can seem unstable, most of all where that element is among its competing phases.", "r²SCAN can give a metal moments that are too large, or that the real one lacks, and can choose the wrong order."], "structure": {"cell": {"a": 9.495, "b": 5.38, "c": 7.509, "beta": 103.94}, "sites": [["Y", "8f", 0.1461, 0.1476, 0.1453], ["Co", "8f", 0.1478, 0.3481, 0.5056], ["Zn", "4e", 0, 0.628, 0.25]], "relaxed_in": "r²SCAN", "starting_structure": "a calculated one from the Alexandria database"}, "values": {"plasma_frequency_eV": 1.82, "rms_fermi_velocity_1e5_m_per_s": 2.32, "resistivity_times_mean_free_path_1e-16_ohm_m2": 37.5, "lowest_plasma_frequency_eV": 1.71, "highest_plasma_frequency_eV": 1.9, "resistivity_times_mean_free_path_along_best_axis_1e-16_ohm_m2": 34.8, "resistivity_times_mean_free_path_along_worst_axis_1e-16_ohm_m2": 42.1}, "ground_state": {"method": "r²SCAN", "program": "dft", "energy_above_hull_meV_per_atom": 86, "magnetic_order": "antiferromagnetic"}, "notes_on_the_results": {"notes": ["The plasma frequency is 1.90 eV at 17° from the normal to the bc plane, 1.83 along b and 1.71 at 17° from c, with a root mean square of 1.82. On their own k-mesh, these sums have 0.44 states per eV and atom at the Fermi level.", "The resistivity times λ is 34.8 × 10⁻¹⁶ Ω m² at 6° from the normal to the bc plane, 36.5 along b and 42.1 at 6° from c, with a harmonic mean of 37.5.", "The remaining notes are on the crystal's structure and ground state.", "Another structure of this formula, one from Alexandria in space group Immm, lies 31 meV per atom below the crystal."]}, "run_times": {"this_property": ["r²SCAN single point with band energies, 14 runs (10 atoms, 480 k-points, spin-polarised): from 51 s (bands at 721 k-points) to 72 s (bands at 720 k-points) on 16 vCPUs (AMD EPYC), summing to 15 min.", "BoltzTraP2, band interpolation and Boltzmann transport, 3 runs (10 atoms, 14 bands): from 4 s (201 irreducible k-points) to 11 s (1,590 irreducible k-points) on 4 vCPUs (AMD EPYC), summing to 19 s.", "BoltzTraP2, band interpolation and Boltzmann transport (10 atoms, 14 bands, 4,322 irreducible k-points): 41 s on 32 vCPUs (AMD EPYC).", "Together these used 4.3 vCPU-hours."]}}